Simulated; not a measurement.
{"formula": "SrIn2O4", "space_group": "Pnma", "property": "Seebeck coefficient against doping and temperature", "of": {"carriers": "electrons"}, "method": {"name": "Boltzmann equation at a constant relaxation time, on HSE06's bands with spin–orbit coupling, as our own script fitted them to its levels and r²SCAN's", "program": "The DFT code and BoltzTraP2 26.3.1"}, "notes": ["BoltzTraP2 interpolated the bands from 185 k-points that symmetry leaves distinct, and misses further points near the edges by about 2 meV.", "Each mass is that of one parabolic band with as many electrons and the same conductivity or Seebeck coefficient.", "The values without an axis are for grains of all orientations side by side.", "While one sign of carrier conducts, the coefficient depends on how the relaxation time changes with energy, and not on its length. The second set of values has scattering in proportion to the density of states, which in doped crystals missed measurements by more, nearly always falling short, and sometimes had the wrong sign.", "The highest power factor is sought among the dopings of 10¹⁷ to 10²¹ per cm³ that give the coefficient the carriers' own sign, and leave the Fermi level within 0.5 eV of the gap.", "Doping only moves the Fermi level in the static crystal's bands, which is crude at 10²¹ per cm³. Phonon drag and polarons are left out, and whether the crystal can be so doped or so heated isn't calculated.", "The remaining notes are on the crystal's structure and ground state.", "The gap in r²SCAN is typically 20 to 30% too narrow, by our tests."], "caution": "Some of these results are doubtful; see the notes after them.", "values": {"net_doping_per_cm3": [1e+18, 1e+19, 1e+20, 1e+21], "seebeck_coefficient_microvolt_per_K": {"300 K": [-327, -147, -39, null], "600 K": [-417, -226, -76, null], "900 K": [-471, -277, -110, null]}, "seebeck_coefficient_with_scattering_by_density_of_states_microvolt_per_K": {"300 K": [-279, -109, -21, null], "600 K": [-368, -180, -45, null], "900 K": [-420, -227, -70, null]}, "seebeck_coefficient_by_axis_microvolt_per_K": {"a": {"300 K": [-327, -146, -39, null], "600 K": [-417, -226, -75, null], "900 K": [-471, -276, -109, null]}, "b": {"300 K": [-327, -147, -39, null], "600 K": [-418, -226, -76, null], "900 K": [-471, -277, -110, null]}, "c": {"300 K": [-328, -147, -38, null], "600 K": [-417, -226, -77, null], "900 K": [-472, -277, -112, null]}}, "conductivity_over_relaxation_time_1e18_per_ohm_m_s": {"300 K": [0.1, 1.0, 9.1, null], "600 K": [0.098, 0.97, 9.0, null], "900 K": [0.095, 0.94, 8.8, null]}, "conductivity_over_relaxation_time_by_axis_1e18_per_ohm_m_s": {"a": {"300 K": [0.1, 0.99, 9.1, null], "600 K": [0.097, 0.96, 8.9, null], "900 K": [0.094, 0.93, 8.7, null]}, "b": {"300 K": [0.11, 1.1, 9.9, null], "600 K": [0.11, 1.1, 9.8, null], "900 K": [0.1, 1.0, 9.6, null]}, "c": {"300 K": [0.093, 0.92, 8.4, null], "600 K": [0.09, 0.9, 8.3, null], "900 K": [0.088, 0.87, 8.2, null]}}, "fermi_level_above_the_conduction_band_bottom_eV": {"300 K": [-0.03, 0.05, 0.27, null], "600 K": [-0.12, 0.01, 0.26, null], "900 K": [-0.23, -0.04, 0.25, null]}, "conductivity_mass_in_electron_masses": {"300 K": [0.28, 0.28, 0.31, null], "600 K": [0.29, 0.29, 0.31, null], "900 K": [0.3, 0.3, 0.32, null]}, "seebeck_mass_in_electron_masses": {"300 K": [0.27, 0.27, 0.28, null], "600 K": [0.28, 0.28, 0.28, null], "900 K": [0.28, 0.28, 0.29, null]}, "highest_power_factor_over_relaxation_time_1e10_W_per_m_K2_s": {"300 K": 2.2, "600 K": 6.0, "900 K": 11}, "doping_at_that_power_factor_per_cm3": {"300 K": 1e+19, "600 K": 3e+19, "900 K": 7e+19}, "seebeck_coefficient_at_that_power_factor_microvolt_per_K": {"300 K": -129, "600 K": -136, "900 K": -133}, "gap_of_these_bands_eV": 3.46}, "structure": {"cell": {"a": 9.85, "b": 3.276, "c": 11.531}, "sites": [["Sr", "4c", 0.2442, 0.25, 0.1526], ["In", "4c", 0.0695, 0.25, 0.3887], ["In", "4c", 0.0812, 0.25, 0.8939], ["O", "4c", 0.0805, 0.25, 0.5745], ["O", "4c", 0.2933, 0.25, 0.8334], ["O", "4c", 0.3792, 0.25, 0.5211], ["O", "4c", 0.4773, 0.25, 0.2828]], "relaxed_in": "r²SCAN", "starting_structure": "a measured one from the Crystallography Open Database"}, "ground_state": {"method": "r²SCAN", "program": "dft", "energy_above_hull_meV_per_atom": 0, "magnetic_order": "none"}, "notes_on_the_results": {"notes": ["The bands are r²SCAN's, corrected by a fit to HSE06's own levels at 38 k-points. Near the edges the fit misses a point that is left out of it by about 5 meV, on average.", "The bands have a gap of 3.46 eV, against a gap of 2.60 eV in r²SCAN with spin–orbit coupling.", "Within 0.3 eV of their bottom, the conduction bands have minima at Γ (one valley). Near the valence band's top the fit misses one of HSE06's own levels by 26 meV.", "A null Seebeck coefficient at one doping is where the Fermi level would lie over 0.5 eV beyond the gap, which wasn't calculated."], "on_the_method": {"known_error": "In our only tests with gaps over 1 eV in r²SCAN, on three oxides and TiCoSb, whose gaps reach 2.2 eV, it fell short of all 14 measured coefficients, typically by a third."}}, "run_times": {"this_property": ["r²SCAN+SOC single point with band energies, 8 runs (28 atoms, 24 k-points): from 22 s (bands at 6 k-points) to 62 s (bands at 51 k-points) on 16 vCPUs (AMD EPYC), summing to 5.7 min.", "Gaussian-process model of a hybrid's correction to the bands, 3 runs: 2 s each on 4 vCPUs (AMD EPYC), summing to 6 s.", "HSE06+SOC single point with band energies, 5 runs (28 atoms, 12 k-points, bands at 6 k-points, light settings): 2.3 to 3.3 min each on 32 vCPUs (AMD EPYC), summing to 13 min.", "BoltzTraP2, band interpolation and Boltzmann transport (28 atoms, 25 bands, 185 irreducible k-points): 5 s on 4 vCPUs (AMD EPYC).", "BoltzTraP2, band interpolation and search for valleys (28 atoms, 25 bands, 185 irreducible k-points): 3 s on 4 vCPUs (AMD EPYC).", "Together these used 8.6 vCPU-hours."]}}